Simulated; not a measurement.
{"formula": "La2VRh3As4", "space_group": "P-4m2", "property": "orbital make-up of the electronic states", "method": {"name": "r²SCAN, with Löwdin's projections of the states", "program": "our DFT code", "known_error": "In our tests on 61 crystals, our DFT code and VASP agreed within 0.05 eV on a centre and 1 point on a share nine times in ten, but another choice of orbitals often changes a share by 10 to 60% of itself, and typically moves a centre by 0.1 eV, or by 0.3 for an early metal's d and 0.7 for a metal's p."}, "notes": ["Our DFT code projects the states on free atoms' orbitals, made orthogonal by Löwdin's method, and our own script averages over energy, so counts and shares are approximate.", "A shell's centre is the mean energy of the middle 80% of its filled states, over all its element's atoms, and its marks are the means around their 10% and 90% points. Its count includes its share of the bonds, so a formally empty shell has one too.", "Energies are from the Fermi level, and states are counted down to −12 eV, or −17 for La 5d, V 3d, As 4s and As 4p. A shell may have gaps between its marks, so its centre is a mean and needn't be a level. Weight in a distant band can pull a mark far out, and the centre too.", "Densities of states are of both spins, and are converged to about 5%, except beside narrow peaks and in dips. Those at the Fermi level are averaged over about 0.1 eV, so beside a steep edge they take in its tail.", "The rest of the states lies in shells that aren't named, such as most elements' outer s, or in no orbital, as between the atoms. Most metals' empty p shells aren't projected on, so their neighbours' counts and shares take in part of that weight.", "The d shell of La is wide enough to take in part of the neighbours' states, so its weight in the filled states and at the Fermi level can be too high.", "The f shell of La is empty in the free atom, so its count is mixed in from other states, and its weight in the filled states and at the Fermi level depends much on the projection.", "The remaining notes are on the crystal's structure and ground state.", "r²SCAN can give a metal moments that are too large, or that the real one lacks, and can choose the wrong order."], "values": {"filled_shells": {"La 5d": {"electrons_per_atom": 2.1, "centre_eV": -2.75, "lower_mark_eV": null, "upper_mark_eV": -0.5}, "La 4f": {"electrons_per_atom": 0.2, "centre_eV": -1.79, "lower_mark_eV": -5.1, "upper_mark_eV": -0.3}, "V 3d": {"electrons_per_atom": 3.9, "centre_eV": -1.49, "lower_mark_eV": -4.2, "upper_mark_eV": -0.4}, "Rh 4d": {"electrons_per_atom": 8.3, "centre_eV": -2.79, "lower_mark_eV": -5.1, "upper_mark_eV": -1.0}, "As 4s": {"electrons_per_atom": 1.5, "centre_eV": -11.71, "lower_mark_eV": -12.7, "upper_mark_eV": -7.6}, "As 4p": {"electrons_per_atom": 3.5, "centre_eV": -3.99, "lower_mark_eV": -5.9, "upper_mark_eV": -1.1}}, "states_at_the_fermi_level_per_eV_per_atom": 0.39, "mean_states_per_eV_per_atom_in_ranges_from_the_fermi_level": {"−1.5 to 0 eV": 0.74, "−0.3 to 0 eV": 0.43, "0 to 0.3 eV": 0.43, "0 to 1.5 eV": 0.48}, "shares_at_the_fermi_level_percent": {"Rh 4d": 29, "As 4p": 21, "V 3d": 20, "La 5d": 18, "La 4f": 4, "As 4s": 3, "the rest": 6}, "states_at_the_fermi_level_per_eV_per_atom_of_its_element": {"La 5d": 0.35, "La 4f": 0.072, "V 3d": 0.76, "Rh 4d": 0.37, "As 4s": 0.031, "As 4p": 0.2}}, "structure": {"cell": {"a": 4.356, "c": 9.988}, "sites": [["La", "2g", 0, 0.5, 0.2608], ["V", "1a", 0, 0, 0], ["Rh", "1b", 0.5, 0.5, 0], ["Rh", "2g", 0, 0.5, 0.6134], ["As", "1c", 0.5, 0.5, 0.5], ["As", "1d", 0, 0, 0.5], ["As", "2g", 0, 0.5, 0.8669]], "relaxed_in": "r²SCAN", "starting_structure": "a calculated one from the Alexandria database"}, "ground_state": {"method": "r²SCAN", "program": "our DFT code", "energy_above_hull_meV_per_atom": 41, "magnetic_order": "antiferromagnetic"}, "notes_on_the_results": {"notes": ["Part of La 5d lies far down, among the s bands, which pull its lower mark down to −8.7 eV, so that isn't given as a value.", "Within 1.5 eV of the Fermi level the density of states, per eV and atom and averaged over about 0.1 eV, is highest (1.02) at +1.45 eV. Within 1.5 eV of the Fermi level it is lowest (0.19) at +0.65 eV."]}, "run_times": {"this_property": ["Our DFT code, r²SCAN single point with density of states (20 atoms, 192 k-points, 900-point k-mesh for the density of states, spin-polarised): 2.1 min on 16 vCPUs (AMD EPYC)."]}}